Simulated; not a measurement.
{"formula": "C6H7BrN2O2", "space_group": "Fdd2", "property": "refractive index and optical absorption", "method": {"name": "r²SCAN+rVV10 by independent particles, moved to HSE06's gap, without excitons, local fields, phonons or spin–orbit coupling", "program": "dft", "known_error": "In our tests on three crystals of molecules or rare-gas atoms the refractive index was 6 to 9% too high, partly because their relaxed cells are denser than the measured ones."}, "notes": ["Local fields, which are strong in a molecule or a molecular ion, would lower the index most along its bonds, and can halve the birefringence, though they hardly changed a carbonate's.", "The onsets rest on HSE06's gap, which is too narrow in such crystals, and leave out excitons, which lower a real edge and so take back much of that error, or reverse it. In our two tests, that gap lay 0.3 and 0.4 eV above the measured edge of absorption.", "Coordinates of k are in the reciprocal axes of the conventional cell.", "The remaining notes are on the crystal's structure and ground state.", "In a crystal of molecules, the gap in r²SCAN+rVV10 was typically 35 to 45% narrower than by G₀W₀ in our tests."], "caution": "Some of these results are doubtful; see the notes after them.", "values": {"refractive_index_at_long_wavelengths": 1.82, "electronic_permittivity": 3.3, "refractive_index_at_589_nm": 1.88, "refractive_index_at_589_nm_by_polarisation": {"along a": 1.8, "along b": 1.94, "along c": 1.9}, "birefringence_at_long_wavelengths": 0.125, "birefringence_at_589_nm": 0.147, "abbe_number": 15, "onset_of_direct_absorption_at_1_per_μm_eV": 3.14, "onset_above_band_gap_eV": 0.03, "onset_of_direct_absorption_at_10_per_μm_eV": 4.14, "direct_absorption_at_589_nm_per_μm": 0, "efficiency_of_an_ideal_solar_cell_0.5_μm_thick_by_direct_absorption_percent": 3.1}, "structure": {"cell": {"a": 20.509, "b": 29.214, "c": 5.026}, "sites": [["C", "16b", 0.0683, 0.0389, 0], ["C", "16b", 0.0711, 0.0787, 0.1486], ["C", "16b", 0.0988, 0.2973, 0.6908], ["C", "16b", 0.1011, 0.2575, 0.5395], ["C", "16b", 0.1084, 0.0026, 0.0703], ["C", "16b", 0.1118, 0.0835, 0.3673], ["H", "16b", 0.0002, 0.1106, 0.9129], ["H", "16b", -0.0023, 0.1228, 0.2406], ["H", "16b", 0.0356, 0.0363, 0.8311], ["H", "16b", 0.056, 0.1464, 0.0471], ["H", "16b", 0.0666, 0.3, 0.8606], ["H", "16b", 0.1077, 0.4709, 0.4581], ["H", "16b", 0.1129, 0.1151, 0.4794], ["O", "16b", 0.0348, 0.2195, 0.8374], ["O", "16b", 0.0525, 0.188, 0.4553], ["N", "16b", 0.0291, 0.1173, 0.0813], ["N", "16b", 0.0598, 0.2192, 0.6154], ["Br", "16b", 0.066, 0.4075, 0.0946]], "relaxed_in": "r²SCAN+rVV10", "starting_structure": "a measured one from the Crystallography Open Database"}, "ground_state": {"method": "r²SCAN+rVV10", "program": "dft", "energy_above_hull_meV_per_atom": 369, "magnetic_order": "none"}, "notes_on_the_results": {"notes": ["Every transition is moved up by 0.85 eV, which makes the least direct gap 3.14 eV, as in HSE06. The band gap in HSE06 is 3.11 eV, and without phonons nothing is absorbed between the two.", "The transition across r²SCAN+rVV10's least direct gap, at a point near k = (1, 1, 0.4), is weak: its Kane energy 2|p|²/m is 0.13 eV, as a mean over polarisations (0.00 along a, 0.29 along b and 0.11 along c). That is summed over the 2 transitions within about 0.03 eV of the lowest. The first transition at that point whose mean Kane energy is 1 eV or more lies 2.26 eV higher.", "The polarisations' onsets lie close together: their spread, from where one reaches 1 per μm to where all do, is 0.05 eV.", "Up to 10 eV, the mean ε₂, smoothed by 0.1 eV, has peaks of 0.76 at 3.4 eV, 2.9 at 4.4 eV, 2.9 at 5.5 eV and 4.2 at 6.4 eV.", "Sunlight (AM1.5G) offers 1.3 mA/cm² above the band gap of 3.11 eV, of which a film 500 nm thick on a mirror, with no reflection at its front, absorbs 1.2. With only the radiative loss of a perfect absorber with that gap, a film's efficiency would be 3.1%.", "Spin–orbit coupling, which is left out, narrows the band gap by 0.06 eV, and may move the onsets by as much.", "The remaining notes are on the crystal's structure and ground state.", "Its volume ends 5% smaller than in the measured structure from which it began. The calculation leaves out thermal and zero-point expansion."]}, "run_times": {"this_property": ["HSE06 single point with band energies (72 atoms, 10 k-points, bands at 6 k-points): 61 s on 32 vCPUs (Intel Xeon).", "r²SCAN+rVV10 single point with independent-particle optics (72 atoms, 36 k-points, 18-point k-mesh for the optics, 299 bands, k·p interpolation between the k-points): 1.9 min on 16 vCPUs (Intel Xeon).", "r²SCAN+rVV10 single point with independent-particle optics (72 atoms, 36 k-points, 1 k-point for the optics, 94 empty bands): 1.7 min on 16 vCPUs (Intel Xeon).", "Together these used 91 vCPU-minutes."]}}